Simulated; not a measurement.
{"material": "Zr2CuSi4", "space_group": "Cmcm (63)", "method": "Plane-wave PAW DFT in our DFT code, on a perfect, fully ordered crystal, which may really be disordered, or stable only at another pressure or temperature. The main method, r²SCAN, relaxed it at 0 K within its space group, and searched its primitive cell for a lower electronic or magnetic state. Its Fermi surface is in r²SCAN, PBEsol, LAK (the meta-GGA of Lebeda, Aschebrock and Kümmel), HSE06 and r²SCAN with spin–orbit coupling, all from that structure and any moments, with no further search. Spin–orbit coupling is left out unless it's named. The interpolated bands were cut into sheets at a row of energies, for a thermal mean at 295 K, and Chambers's formula was summed over the electrons' semiclassical orbits on them, without magnetic breakdown. Except in any section on phonons, the scattering isn't calculated. Every state is assumed to have either the same mean free path λ or the same relaxation time, whose size then cancels from the weak-field Hall coefficient. In r²SCAN, PBEsol, LAK, HSE06 and r²SCAN with spin–orbit coupling the sheets are the program's coarser ones, since the run with the usual ones failed. The Hall tensors for assumed scattering in r²SCAN, PBEsol, LAK, HSE06 and r²SCAN with spin–orbit coupling, at 295 K, and any bands' parts of them, come instead from further runs, in which our own code summed the weak-field limit of Chambers's formula over the sheets' triangles, with no orbits. Those sheets were cut at the usual accuracy, though in PBEsol, LAK, HSE06 and r²SCAN with spin–orbit coupling without the program's optional refinement.", "definitions": "The Hall tensor R is that of E = (R B) × J, and is negative for electrons. Its mean is a third of its trace. The Hall density is 1/|eR|, from that mean, and counts the carriers only for a single round pocket. ρλ is the resistivity times an equal path, and its mean is that of the mean conductivity. The Hall mobility is the size of the mean R over the mean resistivity, so in an anisotropic metal it mixes directions. It's left out where the anisotropy is extreme, or puts it above the mobility for every choice of axes. The ballistic conductance is per area of the named plane. x lies along a, y in the plane of a and b, and z at right angles to both.", "tests": "Our tests, as shares of a Hall tensor's largest component (or of 0.5e-10 m³/C, if that is more), for assumed scattering: in the main method, finer meshes and sheets moved about 4,000 metals' tensors at 0 K by a median 0.3%, about one in 100 by over 10%, and the worst by 56%. Our own sum over the triangles stands in for the orbits where the usual sheets failed, where ρλ differs over tenfold between directions, or where the tensors at 0 and 295 K lie very far apart. In PBEsol, VASP with BoltzTraP2 repeated 131 cells of up to 8 atoms within a median 2.5% for equal paths and 5% for equal times, though a tenth were over about 20% off, and the worst 73%. The finer settings moved the mean transverse magnetoresistance at 100 T nm by a median 0.3% of itself and up to 20%, where it's over 0.001%. HSE06's k-mesh is twice as coarse as the others', and neither it nor the phonons' meshes were tested.", "lab_check": "Our Hall coefficients missed their lab check, which was fixed beforehand for equal paths. In 15 nonmagnetic compounds at room temperature, two of them silicides and none an aluminide, the main method's differed from the measured ones by a median 59%, with one sign wrong, and 5 of 14 elements' signs were wrong too. For equal times the compounds' differed by 57%, with no sign wrong. With the phonons' own scattering they differed by 39%, with no sign wrong, in the 14 that gave a value. Most of the measurements are of films or were read off figures, and three doubtful ones were left out. Other studies of three of our worst misses, which we looked for only afterwards, differ from those used by up to tenfold and lie nearer to ours, so these figures may overstate our errors up to twofold.", "doubts": ["Some of these results are doubtful; see the notes after them."], "with_the_phonons'_scattering": "Its phonons weren't calculated, so its stability is unchecked too.", "Hall_coefficient_at_295_K_for_assumed_scattering_1e-10_m3_C": {"r²SCAN": {"equal_mean_free_paths": {"field along a": 8.54, "field along b": 0.998, "field along c": 11.0, "mean": 6.84}, "equal_relaxation_times": {"field along a": 7.89, "field along b": -0.659, "field along c": 11.4, "mean": 6.21}}, "PBEsol": {"equal_mean_free_paths": {"field along a": 8.82, "field along b": 1.06, "field along c": 10.5, "mean": 6.8}, "equal_relaxation_times": {"field along a": 7.8, "field along b": -0.811, "field along c": 10.8, "mean": 5.93}}, "LAK": {"equal_mean_free_paths": {"field along a": 8.49, "field along b": 0.961, "field along c": 11.4, "mean": 6.96}, "equal_relaxation_times": {"field along a": 7.88, "field along b": -0.481, "field along c": 11.8, "mean": 6.39}}, "HSE06": {"equal_mean_free_paths": {"field along a": 8.53, "field along b": 0.861, "field along c": 11.3, "mean": 6.89}, "equal_relaxation_times": {"field along a": 8.28, "field along b": -0.374, "field along c": 11.1, "mean": 6.33}}, "r²SCAN with spin–orbit coupling": {"equal_mean_free_paths": {"field along a": 8.6, "field along b": 0.936, "field along c": 11.2, "mean": 6.92}, "equal_relaxation_times": {"field along a": 8.09, "field along b": -0.635, "field along c": 11.9, "mean": 6.44}}}, "its_mean_for_equal_paths": {"sign": "All 5 methods with a value have it positive, though they share that assumption.", "range_across_methods_1e-10_m3_C": 0.16, "as_percent_of_their_mean_size": 2.3}, "from_that_mean": {"r²SCAN": {"sign": "as of holes", "Hall_density_1e22_per_cm3": 0.912, "Hall_density_per_atom": 0.146, "Hall_mobility_for_each_nm_of_path_cm2_V_s": 2.9}, "PBEsol": {"sign": "as of holes", "Hall_density_1e22_per_cm3": 0.918, "Hall_density_per_atom": 0.147, "Hall_mobility_for_each_nm_of_path_cm2_V_s": 2.85}, "LAK": {"sign": "as of holes", "Hall_density_1e22_per_cm3": 0.896, "Hall_density_per_atom": 0.143, "Hall_mobility_for_each_nm_of_path_cm2_V_s": 2.96}, "HSE06": {"sign": "as of holes", "Hall_density_1e22_per_cm3": 0.906, "Hall_density_per_atom": 0.145, "Hall_mobility_for_each_nm_of_path_cm2_V_s": 2.91}, "r²SCAN with spin–orbit coupling": {"sign": "as of holes", "Hall_density_1e22_per_cm3": 0.902, "Hall_density_per_atom": 0.144, "Hall_mobility_for_each_nm_of_path_cm2_V_s": 2.91}}, "by_band_in_r²SCAN_for_equal_paths": {"about": "The bands near the Fermi level, upwards in energy, but for those with next to no part. Two that a screw axis sticks together on a face of the zone count as one.", "bands": [{"percent_of_the_conductivity": 23.9, "part_of_the_mean_Hall_coefficient_1e-10_m3_C": 3.26}, {"percent_of_the_conductivity": 76.1, "part_of_the_mean_Hall_coefficient_1e-10_m3_C": 3.59}]}, "magnetoresistance": {"about": "The rise of the resistivity in a field, in % and to no finer than 0.001, for equal paths. It depends only on the field times the path. A mean is over fields and currents along x, y and z. These values have no lab check.", "transverse_mean": {"r²SCAN": {"100 T nm": 3.2, "1000 T nm": 82.0}, "PBEsol": {"100 T nm": 3.3, "1000 T nm": 86.0}, "LAK": {"100 T nm": 3.2, "1000 T nm": 82.0}, "HSE06": {"100 T nm": 3.1, "1000 T nm": 80.0}, "r²SCAN with spin–orbit coupling": {"100 T nm": 3.2, "1000 T nm": 82.0}}, "longitudinal_mean": {"r²SCAN": {"100 T nm": 1.3, "1000 T nm": 18.0}, "PBEsol": {"100 T nm": 1.3, "1000 T nm": 19.0}, "LAK": {"100 T nm": 1.3, "1000 T nm": 18.0}, "HSE06": {"100 T nm": 1.3, "1000 T nm": 18.0}, "r²SCAN with spin–orbit coupling": {"100 T nm": 1.2, "1000 T nm": 18.0}}, "in_r²SCAN_at_100_T_nm": {"field along x": {"current along x": 1.1, "current along y": 4.4, "current along z": 1.5}, "field along y": {"current along x": 3.2, "current along y": 1.8, "current along z": 2.6}, "field along z": {"current along x": 2.4, "current along y": 5.3, "current along z": 1.1}}}, "Fermi_surface": {"r²SCAN": {"rho_lambda_1e-16_ohm_m2": {"along a": 17.0, "along b": 51.2, "along c": 20.6, "mean": 23.6}, "mean_speed_1e5_m_s": 5.54, "ballistic_conductance_1e15_S_m2": {"(001)": 0.355, "(100)": 0.401, "(010)": 0.17, "(110)": 0.4, "(101)": 0.337, "(011)": 0.355, "(111)": 0.337}}, "PBEsol": {"rho_lambda_1e-16_ohm_m2": {"along a": 17.2, "along b": 52.3, "along c": 20.6, "mean": 23.8}, "mean_speed_1e5_m_s": 5.16, "ballistic_conductance_1e15_S_m2": {"(001)": 0.354, "(100)": 0.397, "(010)": 0.168, "(110)": 0.397, "(101)": 0.334, "(011)": 0.354, "(111)": 0.334}}, "LAK": {"rho_lambda_1e-16_ohm_m2": {"along a": 16.9, "along b": 51.1, "along c": 20.5, "mean": 23.5}, "mean_speed_1e5_m_s": 5.67, "ballistic_conductance_1e15_S_m2": {"(001)": 0.357, "(100)": 0.403, "(010)": 0.171, "(110)": 0.402, "(101)": 0.339, "(011)": 0.357, "(111)": 0.339}}, "HSE06": {"rho_lambda_1e-16_ohm_m2": {"along a": 16.9, "along b": 51.7, "along c": 20.8, "mean": 23.7}, "mean_speed_1e5_m_s": 6.57, "ballistic_conductance_1e15_S_m2": {"(001)": 0.353, "(100)": 0.402, "(010)": 0.169, "(110)": 0.401, "(101)": 0.335, "(011)": 0.353, "(111)": 0.335}}, "r²SCAN with spin–orbit coupling": {"rho_lambda_1e-16_ohm_m2": {"along a": 17.2, "along b": 51.7, "along c": 20.7, "mean": 23.8}, "mean_speed_1e5_m_s": 5.5, "ballistic_conductance_1e15_S_m2": {"(001)": 0.353, "(100)": 0.397, "(010)": 0.168, "(110)": 0.396, "(101)": 0.334, "(011)": 0.353, "(111)": 0.334}}}, "at_0_K": {"Hall_coefficient_1e-10_m3_C": {"r²SCAN": {"equal_mean_free_paths": {"field along a": 7.54, "field along b": 0.948, "field along c": 10.6, "mean": 6.37}, "equal_relaxation_times": {"field along a": 7.09, "field along b": -0.859, "field along c": 10.7, "mean": 5.66}}}, "largest_change_of_a_component_with_finer_meshes_and_sheets_in_r²SCAN": {"equal_mean_free_paths": {"1e-10_m3_C": 0.018, "percent_of_the_largest_component": 0.2}, "equal_relaxation_times": {"1e-10_m3_C": 0.023, "percent_of_the_largest_component": 0.2}}}, "copper_calculated_likewise": {"Hall_coefficient_at_295_K_1e-10_m3_C": {"with_the_phonons'_scattering": {"r²SCAN": -0.399, "PBEsol": -0.389, "RPBE": -0.477}, "equal_mean_free_paths": {"r²SCAN": -0.357, "PBEsol": -0.358, "LAK": -0.35, "HSE06": -0.375}, "equal_relaxation_times": {"r²SCAN": -0.452, "PBEsol": -0.453, "LAK": -0.444, "HSE06": -0.472}}, "transverse_magnetoresistance_at_100_T_nm_percent": {"r²SCAN": 0.027, "PBEsol": 0.027, "LAK": 0.027, "HSE06": 0.028}}, "structure_in_r²SCAN": {"conventional_cell": {"lengths_A": [3.6909, 33.035, 3.6748], "angles_deg": [90.0, 90.0, 90.0]}, "primitive_vectors_A": [[1.8454, -16.5175, 0.0], [1.8454, 16.5175, 0.0], [0.0, 0.0, 3.6748]], "fractional_sites": [["Zr", 0.9529, 0.0471, 0.25], ["Zr", 0.0471, 0.9529, 0.75], ["Zr", 0.6768, 0.3232, 0.25], ["Zr", 0.3232, 0.6768, 0.75], ["Cu", 0.25, 0.75, 0.25], ["Cu", 0.75, 0.25, 0.75], ["Si", 0.7955, 0.2045, 0.25], ["Si", 0.2045, 0.7955, 0.75], ["Si", 0.5234, 0.4766, 0.25], ["Si", 0.4766, 0.5234, 0.75], ["Si", 0.3874, 0.6126, 0.25], ["Si", 0.6126, 0.3874, 0.75], ["Si", 0.1128, 0.8872, 0.25], ["Si", 0.8872, 0.1128, 0.75]]}, "notes_on_the_results": {"doubts": ["In HSE06 the program warned of a possible lower state, with a gap or unpaired spins, though true metals can get that warning too. None was searched for.", "For a field along at least one axis, the Hall coefficient's sign depends on the scattering.", "In r²SCAN its ρλ differs 3-fold between directions, so a polycrystal's Hall coefficient can lie far from this mean."]}, "run_times": ["r²SCAN relaxation of the crystal, with a search for lower electronic states, in our DFT code (14 atoms): 1,109 s on 32 vCPUs (Intel Xeon).", "r²SCAN Fermi sheets at 295 K, with their orbits in a magnetic field, in our DFT code, in which at least one calculation stopped for want of memory: 166 s on 16 vCPUs (AMD EPYC).", "r²SCAN Fermi sheets at 295 K, with their orbits in a magnetic field, in our DFT code (14 atoms): 120 s on 16 vCPUs (AMD EPYC).", "r²SCAN Fermi sheets at 0 K, with their orbits in a magnetic field, in our DFT code, 2 runs (14 atoms): 149 to 262 s each on 16 vCPUs (AMD EPYC, Intel Xeon).", "PBEsol Fermi sheets at 295 K, with their orbits in a magnetic field, in our DFT code, in which at least one calculation stopped for want of memory: 181 s on 16 vCPUs (AMD EPYC).", "PBEsol Fermi sheets at 295 K, with their orbits in a magnetic field, in our DFT code (14 atoms): 170 s on 16 vCPUs (AMD EPYC 9755).", "LAK Fermi sheets at 295 K, with their orbits in a magnetic field, in our DFT code, in which at least one calculation stopped for want of memory: 641 s on 16 vCPUs (Intel Xeon).", "LAK Fermi sheets at 295 K, with their orbits in a magnetic field, in our DFT code (14 atoms): 111 s on 16 vCPUs (AMD EPYC).", "HSE06 Fermi sheets at 295 K, with their orbits in a magnetic field, in our DFT code, in which at least one calculation stopped for want of memory: 583 s on 16 vCPUs (Intel Xeon).", "HSE06 Fermi sheets at 295 K, with their orbits in a magnetic field, in our DFT code (14 atoms): 147 s on 16 vCPUs (AMD EPYC).", "r²SCAN with spin–orbit coupling Fermi sheets at 295 K, with their orbits in a magnetic field, in our DFT code, in which at least one calculation stopped for want of memory: 1,950 s on 16 vCPUs (Intel Xeon).", "r²SCAN with spin–orbit coupling Fermi sheets at 295 K, with their orbits in a magnetic field, in our DFT code (14 atoms): 522 s on 16 vCPUs (Intel Xeon).", "r²SCAN Fermi sheets at 295 K, for the sum over their triangles, in our DFT code (14 atoms): 636 s on 16 vCPUs (AMD EPYC).", "PBEsol Fermi sheets at 295 K, for the sum over their triangles, in our DFT code (14 atoms): 69 s on 16 vCPUs (AMD EPYC).", "LAK Fermi sheets at 295 K, for the sum over their triangles, in our DFT code (14 atoms): 200 s on 16 vCPUs (Intel Xeon).", "HSE06 Fermi sheets at 295 K, for the sum over their triangles, in our DFT code (14 atoms): 587 s on 16 vCPUs (Intel Xeon).", "r²SCAN with spin–orbit coupling Fermi sheets at 295 K, for the sum over their triangles, in our DFT code (14 atoms): 303 s on 16 vCPUs (AMD EPYC)."]}